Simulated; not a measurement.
{"material": "amorphous SiO₂/largely crystalline HfO₂ with an oxide layer of 75% Li and 25% Ca", "family": "dipole layers between amorphous silica and largely crystalline hafnia", "design": {"dopant": "Li", "codopant": "Ca", "share": 25}, "added_cations_1e14_per_cm2": {"Ca": 1.81, "Li": 5.44}, "method": "Learned potentials made this structure. NEP89 quenched the two films, and PET-MAD relaxed them, and then, with every mass set to 25 u, melted the middle of the stack at 5000 K, held it at 3200 K for 4.5 ps, cooled it to 1400 K in 9 ps and then to 100 K, and relaxed it. r²SCAN at 500 eV (PAW, Γ point, dipole correction) then relaxed it for up to 12 steps, towards 0.12 eV/Å. Atoms tagged 0 stayed where the potentials put them, and those tagged 2 moved as one body. The undoped stacks' and crystalline oxides' values were calculated beforehand in the DFT code, with the same PAW files. A threshold shift is the vacuum step of a blank, which is the same stack with a layer of HfO₂, less this stack's.", "check_against_measurements": "This method missed its check: for six elements, differences between mean shifts were 0.32 V off, where 0.25 was allowed and predicting no change gives 0.44. That supports a large change's direction, and not its size. The other quantities are unchecked. No measured shift was compared for Ca. No measured shift was compared for Li.", "limits": "There is no silicon channel, gate metal or fixed charge, and the layer was put at the interface by hand. The potentials have no explicit long-range electrostatics. PET-MAD's energies favour large dipoles more than r²SCAN's do, so it probably exaggerates differences between layers. The slab's free faces can set its gap. The melt's height is fixed by an assumed volume for each oxide, which the added thickness mostly repeats.", "note": "This is one small glass. Its step scatters from glass to glass by 0.6 to 1.2 V, depending on the layer, so only the mean of many is a prediction. A state's shares are as the DFT code divides it among the atoms, and another division would give other shares.", "zero_of_the_shifts": "The blank only adds HfO₂ to HfO₂, which should shift nothing, yet its vacuum step lies 0.26 ± 0.05 V from that of the stack with no layer, for an unknown cause. So the zero of these shifts is unsure by about that much, and those from the blank were mostly more negative than the measured ones.", "threshold_shift_of_all_cells_V": {"mean": -0.872, "standard_error": 0.086, "cells": 127, "mean_from_the_stack_with_no_layer": -0.613}, "r2SCAN": {"vacuum_step_hafnia_less_silica_eV": -0.115, "slab_gap_eV": 3.687, "highest_filled_state_shares": {"O": 0.95, "Si": 0.0, "Hf": 0.05, "Li": 0.0, "Ca": 0.0}, "lowest_empty_state_shares": {"O": 0.61, "Si": 0.33, "Hf": 0.0, "Li": 0.06, "Ca": 0.0}, "threshold_shift_V": -1.175, "largest_force_left_eV_per_angstrom": 0.093, "dopants": {"Ca": {"effective_coordination_number": 5.14, "oxygen_bond_angstrom": 2.432, "share_of_its_oxygens_on_Si": 0.17, "share_of_its_oxygens_on_Hf": 0.92}, "Li": {"effective_coordination_number": 2.92, "oxygen_bond_angstrom": 1.964, "share_of_its_oxygens_on_Si": 0.68, "share_of_its_oxygens_on_Hf": 0.53}}, "Si_O_Si_bridges": 41, "oxygens_on_one_Si": 13, "O_O_bonds": 0}, "structure_from_the_learned_potentials": {"cell_angstrom": [10.5, 10.5, 28.0], "elements": "O O O Si O Si Si Si Si O O O Si O O Si O O Si O Si O O Si O Si O Si O Si O O O O O Si O O Si O Si O O O O O O Si O O O O O O O Si O Si Si Si Si O Si O O O O O Si O O O O Hf O Hf Hf O O O O O O O O O Hf Hf O O O Hf O Hf O O O O Hf O Hf O O O Hf O Hf Hf O O O O Hf Hf Hf O Hf Hf O Hf O O O Hf Hf Hf O O O Hf O Hf O O O O O O O O Hf O O O Li Li Ca Li Li Li Li O O O Ca O O", "tags": "1010011110010111110000110000100011111101010100100001000111101011010101002212212212222111212111222221221121112122122111121111221212211121211112221111111111111", "positions_angstrom": [[2.853, 5.498, 10.337], [8.64, 5.703, 7.69], [2.444, 9.903, 9.219], [5.654, 4.928, 6.88], [6.681, 10.021, 8.989], [6.334, 1.053, 9.213], [9.847, 2.89, 13.284], [4.302, 6.975, 14.597], [1.707, 4.891, 9.433], [6.353, 4.644, 8.326], [8.553, 8.902, 7.571], [2.983, 2.704, 11.235], [1.719, 0.686, 8.671], [4.7, 2.06, 13.03], [7.231, 5.747, 11.968], [9.779, 7.842, 10.823], [6.456, 1.864, 10.499], [9.698, 8.6, 12.23], [2.967, 1.622, 6.102], [2.766, 3.223, 5.79], [8.082, 9.222, 9.069], [2.188, 3.916, 8.159], [9.808, 6.25, 11.175], [1.377, 2.613, 11.056], [8.873, 7.211, 5.542], [7.969, 4.474, 8.536], [9.904, 9.843, 5.53], [2.728, 4.519, 6.744], [0.934, 6.349, 13.74], [0.227, 0.651, 6.072], [0.451, 7.987, 6.912], [4.494, 1.259, 5.608], [6.352, 0.455, 14.009], [8.356, 7.889, 9.951], [8.336, 4.368, 10.048], [2.239, 8.349, 9.562], [1.08, 1.499, 9.901], [4.308, 9.888, 12.59], [8.563, 2.838, 6.149], [0.541, 2.207, 12.373], [8.208, 5.837, 6.119], [8.968, 10.365, 9.772], [2.876, 1.287, 7.696], [4.953, 4.478, 12.163], [8.455, 3.114, 7.762], [5.592, 3.574, 6.014], [9.722, 4.08, 17.795], [9.53, 8.482, 6.358], [0.432, 0.506, 7.687], [6.58, 5.996, 6.072], [1.726, 0.815, 5.409], [0.665, 8.208, 10.006], [4.114, 5.325, 7.006], [0.811, 6.047, 8.698], [7.326, 1.817, 5.733], [8.652, 5.175, 11.424], [1.735, 9.181, 12.998], [3.821, 3.309, 12.517], [4.767, 0.541, 13.66], [1.43, 6.865, 7.446], [3.156, 8.735, 12.433], [1.761, 5.754, 6.295], [6.206, 5.13, 13.11], [0.766, 3.953, 10.385], [8.563, 4.352, 5.463], [3.549, 7.314, 13.167], [5.712, 1.647, 7.847], [3.17, 8.18, 10.872], [5.797, 2.002, 6.276], [10.374, 3.632, 14.628], [2.737, 7.598, 8.076], [9.898, 2.016, 5.768], [8.283, 2.985, 20.777], [9.757, 9.984, 22.162], [3.513, 5.748, 15.353], [9.758, 2.984, 22.162], [1.919, 8.234, 21.059], [6.845, 8.161, 18.79], [0.553, 4.732, 22.529], [3.032, 6.484, 20.774], [1.26, 5.875, 16.632], [5.754, 6.486, 20.58], [8.612, 1.235, 22.59], [3.36, 4.734, 22.588], [8.281, 6.487, 20.778], [4.33, 10.486, 17.756], [6.092, 10.009, 18.367], [0.181, 8.29, 14.082], [0.552, 8.235, 22.532], [6.948, 6.385, 16.684], [5.752, 9.984, 20.581], [8.166, 8.007, 16.856], [2.696, 3.996, 13.42], [0.524, 7.576, 17.295], [0.506, 2.983, 20.574], [5.801, 1.234, 22.537], [3.035, 2.984, 20.774], [8.612, 8.236, 22.591], [4.506, 2.983, 22.164], [4.368, 8.303, 15.476], [7.17, 1.235, 21.066], [3.359, 1.235, 22.587], [8.738, 1.749, 13.516], [1.475, 8.509, 15.701], [7.171, 4.735, 21.064], [1.582, 8.548, 18.69], [5.94, 6.111, 18.37], [0.562, 10.418, 18.392], [0.503, 9.983, 20.575], [7.352, 4.622, 18.967], [0.504, 6.485, 20.575], [8.613, 4.737, 22.589], [1.546, 4.839, 14.849], [7.168, 8.236, 21.067], [1.922, 4.732, 21.059], [1.985, 1.481, 19.017], [3.154, 5.327, 17.414], [3.092, 9.783, 16.227], [9.32, 9.854, 14.559], [4.503, 9.984, 22.165], [4.161, 6.904, 18.014], [4.84, 4.373, 17.933], [9.849, 1.584, 18.47], [8.246, 2.782, 18.251], [1.92, 1.234, 21.058], [9.757, 6.485, 22.162], [7.908, 2.334, 16.366], [5.801, 4.733, 22.534], [6.915, 4.011, 13.969], [4.504, 6.483, 22.164], [5.756, 2.983, 20.58], [7.967, 0.639, 15.151], [9.31, 6.969, 18.093], [3.764, 0.531, 14.902], [3.359, 8.234, 22.586], [1.993, 4.598, 18.964], [0.552, 1.235, 22.53], [6.865, 1.284, 18.914], [1.563, 0.409, 16.799], [9.74, 9.33, 17.396], [0.95, 3.074, 18.129], [3.031, 9.984, 20.774], [8.281, 9.985, 20.778], [5.8, 8.234, 22.539], [9.702, 1.343, 9.219], [2.297, 6.054, 12.185], [8.365, 4.789, 15.588], [4.643, 5.286, 10.398], [6.842, 2.318, 12.766], [9.34, 5.562, 19.11], [9.341, 10.45, 12.503], [9.193, 4.061, 12.41], [7.132, 9.862, 16.632], [5.712, 6.372, 14.024], [4.278, 2.35, 18.715], [9.443, 7.26, 15.478], [2.16, 3.506, 16.593]]}, "structure_after_r2SCAN": {"cell_angstrom": [10.5, 10.5, 28.0], "elements": "O O O Si O Si Si Si Si O O O Si O O Si O O Si O Si O O Si O Si O Si O Si O O O O O Si O O Si O Si O O O O O O Si O O O O O O O Si O Si Si Si Si O Si O O O O O Si O O O O Hf O Hf Hf O O O O O O O O O Hf Hf O O O Hf O Hf O O O O Hf O Hf O O O Hf O Hf Hf O O O O Hf Hf Hf O Hf Hf O Hf O O O Hf Hf Hf O O O Hf O Hf O O O O O O O O Hf O O O Li Li Ca Li Li Li Li O O O Ca O O", "tags": "1010011110010111110000110000100011111101010100100001000111101011010101002212212212222111212111222221221121112122122111121111221212211121211112221111111111111", "positions_angstrom": [[2.895, 5.493, 10.314], [8.64, 5.703, 7.69], [2.428, 9.901, 9.231], [5.654, 4.928, 6.88], [6.681, 10.021, 8.989], [6.308, 1.046, 9.221], [9.918, 2.703, 13.239], [4.39, 6.756, 14.519], [1.732, 4.894, 9.434], [6.353, 4.644, 8.326], [8.553, 8.902, 7.571], [3.083, 2.591, 11.122], [1.719, 0.686, 8.671], [4.739, 1.883, 12.99], [7.328, 5.602, 11.985], [9.811, 7.753, 10.795], [6.423, 1.85, 10.512], [9.761, 8.47, 12.216], [2.967, 1.622, 6.102], [2.766, 3.223, 5.79], [8.082, 9.222, 9.069], [2.188, 3.916, 8.159], [9.842, 6.155, 11.124], [1.461, 2.575, 11.038], [8.873, 7.211, 5.542], [7.969, 4.474, 8.536], [9.904, 9.843, 5.53], [2.728, 4.519, 6.744], [1.046, 6.135, 13.679], [0.227, 0.651, 6.072], [0.451, 7.987, 6.912], [4.494, 1.259, 5.608], [6.438, 0.302, 13.967], [8.388, 7.871, 9.931], [8.384, 4.289, 10.024], [2.267, 8.337, 9.557], [1.065, 1.517, 9.865], [4.423, 9.714, 12.566], [8.563, 2.838, 6.149], [0.657, 2.093, 12.345], [8.208, 5.837, 6.119], [8.975, 10.357, 9.773], [2.876, 1.287, 7.696], [5.056, 4.321, 12.131], [8.455, 3.114, 7.762], [5.592, 3.574, 6.014], [9.969, 3.669, 17.742], [9.53, 8.482, 6.358], [0.432, 0.506, 7.687], [6.58, 5.996, 6.072], [1.726, 0.815, 5.409], [0.702, 8.164, 10.007], [4.114, 5.325, 7.006], [0.811, 6.047, 8.698], [7.326, 1.817, 5.733], [8.738, 5.04, 11.418], [1.855, 8.977, 12.968], [3.918, 3.147, 12.432], [4.85, 0.373, 13.635], [1.43, 6.865, 7.446], [3.276, 8.564, 12.389], [1.761, 5.754, 6.295], [6.31, 4.936, 13.099], [0.848, 3.942, 10.425], [8.563, 4.352, 5.463], [3.688, 7.112, 13.056], [5.712, 1.647, 7.847], [3.274, 8.139, 10.797], [5.797, 2.002, 6.276], [10.438, 3.435, 14.587], [2.737, 7.598, 8.076], [9.898, 2.016, 5.768], [8.518, 2.569, 20.697], [9.992, 9.568, 22.081], [3.623, 5.501, 15.24], [9.993, 2.568, 22.082], [2.154, 7.818, 20.978], [7.034, 7.787, 18.709], [0.787, 4.316, 22.449], [3.267, 6.068, 20.694], [1.451, 5.556, 16.594], [5.988, 6.07, 20.5], [8.846, 0.819, 22.51], [3.595, 4.318, 22.508], [8.516, 6.071, 20.698], [4.496, 10.156, 17.693], [6.247, 9.634, 18.305], [0.298, 8.073, 14.034], [0.787, 7.819, 22.452], [7.106, 6.046, 16.607], [5.987, 9.568, 20.5], [8.319, 7.671, 16.795], [2.754, 3.843, 13.28], [0.684, 7.247, 17.204], [0.741, 2.567, 20.494], [6.036, 0.818, 22.457], [3.27, 2.568, 20.693], [8.847, 7.82, 22.51], [4.741, 2.567, 22.084], [4.427, 8.078, 15.407], [7.405, 0.819, 20.985], [3.594, 0.819, 22.507], [8.836, 1.535, 13.456], [1.581, 8.272, 15.641], [7.406, 4.319, 20.984], [1.805, 8.208, 18.547], [6.135, 5.728, 18.3], [0.72, 10.05, 18.356], [0.738, 9.567, 20.495], [7.564, 4.232, 18.88], [0.739, 6.069, 20.495], [8.848, 4.321, 22.509], [1.642, 4.602, 14.781], [7.403, 7.82, 20.987], [2.156, 4.317, 20.978], [2.215, 1.077, 18.951], [3.369, 4.94, 17.3], [3.186, 9.558, 16.187], [9.446, 9.644, 14.545], [4.738, 9.568, 22.085], [4.355, 6.505, 17.95], [5.062, 3.991, 17.789], [10.033, 1.19, 18.456], [8.472, 2.415, 18.234], [2.155, 0.819, 20.978], [9.992, 6.069, 22.081], [8.088, 2.029, 16.334], [6.036, 4.318, 22.454], [6.999, 3.79, 13.937], [4.739, 6.067, 22.084], [5.991, 2.567, 20.5], [8.062, 0.37, 15.128], [9.477, 6.568, 17.971], [3.87, 0.334, 14.891], [3.594, 7.818, 22.506], [2.278, 4.107, 18.846], [0.787, 0.819, 22.449], [7.087, 0.872, 18.833], [1.646, 0.198, 16.737], [9.88, 8.972, 17.397], [1.195, 2.624, 17.963], [3.266, 9.569, 20.694], [8.515, 9.569, 20.697], [6.035, 7.818, 22.459], [9.679, 1.37, 9.257], [2.34, 5.847, 12.198], [8.466, 4.434, 15.62], [4.676, 5.389, 10.517], [6.92, 2.106, 12.803], [9.604, 5.184, 19.027], [9.386, 10.283, 12.507], [9.288, 3.886, 12.35], [7.276, 9.534, 16.556], [5.827, 6.184, 14.001], [4.5, 2.009, 18.672], [9.595, 6.998, 15.395], [2.328, 3.188, 16.401]]}, "run_times": ["melt and quench of 2 cells with the learned potential PET-MAD, 64 runs (157 atoms): 1,968 to 5,883 s each on 4 vCPUs (AMD EPYC, Intel Xeon).", "r²SCAN relaxation, 127 runs (157 atoms): 94 to 970 s each on 16 vCPUs (AMD EPYC, Intel Xeon).", "HSE06 single point, 4 runs (157 atoms): 369 to 795 s each on 16 vCPUs (AMD EPYC, Intel Xeon)."]}